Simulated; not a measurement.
{"formula": "AuCN", "space_group": "P6mm", "property": "spin–orbit splittings at the band edges", "method": {"name": "r²SCAN with spin–orbit coupling", "program": "dft", "known_error": "In our tests on 11 semiconductors with no atom heavier than tellurium, r²SCAN's split-off energies were typically 5% under the measured ones (in Carrier and Wei, arXiv:cond-mat/0403409), while its gaps are usually too narrow, and its spin splittings have had only one test against measurement (Sakano et al., arXiv:1205.3005)."}, "notes": ["The bands, and so the gap, were made self-consistent with spin–orbit coupling, with no atom moved.", "Coordinates of k are in the reciprocal axes of the conventional cell.", "The remaining notes are on the crystal's structure and ground state.", "With spin–orbit coupling a gap in r²SCAN+rVV10 is usually too narrow, so it needn't be nearer the real one than the gap without."], "caution": "The crystal's structure or ground state is in some doubt; see the notes after the results.", "structure": {"cell": {"a": 3.325, "c": 5.073}, "sites": [["Au", "1a", 0, 0, 0], ["C", "1a", 0, 0, 0.3804], ["N", "1a", 0, 0, 0.6082]], "relaxed_in": "r²SCAN+rVV10", "starting_structure": "a calculated one from the Materials Project"}, "values": {"r²SCAN_gap_without_the_coupling_eV": 1.05, "r²SCAN_gap_with_the_coupling_eV": 0.9, "valence_top_at": "near k = (0.49, 0.01, 0)", "conduction_bottom_at": "near k = (0.49, 0, 0.5)", "valence_spin_splitting_meV": 5, "valence_spin_splitting_coefficient_α_eV_Å": 0.31, "conduction_spin_splitting_meV": 32, "conduction_spin_splitting_coefficient_α_eV_Å": 1.1}, "ground_state": {"method": "r²SCAN+rVV10", "program": "dft", "energy_above_hull_meV_per_atom": 396, "magnetic_order": "none"}, "notes_on_the_results": {"notes": ["Without the coupling, neither edge is a threefold level that lies clear of the other bands, so no split-off energy is given.", "Spins at the valence edge: the band's two branches lie 4.7 meV apart. The edge lies 0.015 Å⁻¹ from M, where time reversal makes them meet, and 1.0 meV higher than the band there. Near M they part by 2αk, with a linear coefficient α of 0.31 eV Å along [2 1 0] and next to nothing across it. The edge's offset is partly in a direction with less splitting, and parts the levels only as 0.008 Å⁻¹ would at the largest α. The spins keep mostly to one axis, along [0 1 0]. Their component along it makes up 100% of their squared length, with each direction of k weighted by its splitting squared. The points that are equivalent to it, or nearly, have other axes, and over them all the share is 50%. Rashba's pattern makes up 50% of the spins' squared length, with the same weights.", "Spins at the conduction edge: the band's two branches lie 32 meV apart. The edge lies 0.015 Å⁻¹ from L, where time reversal makes them meet, and 8.3 meV lower than the band there. Near L they part by 2αk, with a linear coefficient α of 1.08 eV Å along [2 1 0] and next to nothing across it. The spins keep mostly to one axis, along [0 1 0]. Their component along it makes up 100% of their squared length, with each direction of k weighted by its splitting squared. The points that are equivalent to it, or nearly, have other axes, and over them all the share is 50%. Rashba's pattern makes up 54% of the spins' squared length, with the same weights.", "The remaining notes are on the crystal's structure and ground state.", "At its size, the gap in r²SCAN+rVV10 is typically 20 to 40% too narrow, by our tests, and can be under half the real one."]}, "run_times": {"this_property": ["r²SCAN single point, 2 runs (3 atoms): 4 s (245 k-points) and 6 s (968 k-points) on 4 vCPUs (AMD EPYC).", "r²SCAN single point with band energies, 2 runs (3 atoms, 245 k-points): 5 s (bands at 36 k-points) and 7 s (bands at 114 k-points) on 4 vCPUs (AMD EPYC).", "r²SCAN+SOC single point with band energies (3 atoms, 245 k-points, with a search for the band edges over many further k-points): 11 s on 4 vCPUs (AMD EPYC).", "Together these used 2.2 vCPU-minutes."]}}